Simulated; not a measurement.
{"fragment": "RuH2(PF3)2", "formula": "RuP2H2F6", "face": "RuAl(100)", "about": "Part of a network of reactions for the thermal atomic layer deposition of RuAl on itself. The slab was cut from the crystal at rev-vdW-DF2's lattice (a = 2.993 Å), and is 8.8 Å thick, with its lowest 57% of atoms held and Al outermost. In rev-vdW-DF2 it had the lowest surface energy of 8 endings of 5 low-index faces that aren't polar, each in its smallest cell, at chemical potentials midway between those of the film's equilibria with its two neighbouring solids. In rev-vdW-DF2's tests of this slab with Cl, CO and an adatom, a finer k-mesh than the energies' moved an energy of adsorption by up to 0.02 eV (0.9%), a wider cell (where the site was the same) by 0.02 eV (0.9%), and more held layers by 0.02 eV (1.2%), where the percentages are of those energies' mean size.", "method": "Plane-wave PAW DFT. rev-vdW-DF2 made the structures and vibrations, from starts that learned potentials proposed, and r²SCAN+rVV10, optB88-vdW and RPBE are single points on those structures. optB88-vdW is close kin to rev-vdW-DF2, so their agreement shows little, and RPBE has no dispersion, so it binds large fragments too weakly. A star marks what is adsorbed. Each fragment is alone in its cell on a clean face, where a film that grows is crowded and rough. Energies are electronic, with no zero-point energy unless they say so. The slab is Al48Ru36, with its lowest 48 atoms held, in a cell of 1.07 nm² by 27.5 Å, with a dipole correction. Its k-mesh is 2×2 shifted for structures and 3×3 for energies, which are extrapolated from a Gaussian smearing of 0.2 eV. Each energy had a search for lower electronic states. rev-vdW-DF2's also tested for a magnet, and the other methods have spin only where it found one. Free molecules and solids were relaxed in rev-vdW-DF2 too, in cells and meshes of their own, and each method has one cutoff for them and the slab. Atoms count as bonded within 1.22 times the sum of their covalent radii plus 0.1 Å, and hollows of different stacking aren't told apart. Wavenumbers are with the slab held still, so by the reduced mass the stretch of a bond to one of its atoms is too low, by up to about half where that atom is much the lighter.", "search": "The learned potential PET-MAD relaxed 112 starts, which were made by docking it at random sites. It then tried 96 changes to the lowest. Another learned potential relaxed 144 more starts. DFT relaxed 4 of the proposed structures.", "known_errors": ["Against 9 binding energies of H, O and small molecules on Ru, Rh and Ir, derived from measurements, the mean absolute error was 0.33 eV (29% of the mean size) in rev-vdW-DF2, 0.49 (43%) in r²SCAN+rVV10, 0.33 (29%) in optB88-vdW and 0.29 (25%) in RPBE. In rev-vdW-DF2, all of them were too strong. RPBE's error is mostly that of NH₃ and two alkanes, which it binds too weakly or not at all. In rev-vdW-DF2, 7 differences between them of over 0.2 eV (0.61 on average) were 25% off, and 100% had the right sign. So rev-vdW-DF2 missed our pass mark (0.2 eV and 25%, with differences under 50% off and 85% right in sign). Trends between faces are barely tested. No measured case had a halogen, a precursor or a large ligand, or was on Mo or a compound.", "In all 26 whole reactions that were checked against tabulated enthalpies (of metal halides, carbonyls and RuO₄), all four methods put the way from the gaseous precursor to the film too far uphill, by a mean 1.6 to 1.9 eV a molecule (47% to 57% of the mean size). Their spread doesn't show this error, and how it's shared among the steps is unknown.", "A random 75 early fragments were searched again, about three times as hard and from another seed. In rev-vdW-DF2 that found a state over 0.1 eV lower (3% of a mean formation energy) in 6 of them, by at most 0.8 eV. The larger ones among them had had about 50 to 65 starts on PET-MAD, where later ones have 112."], "first_starts_that_became_something_else_on_PET-MAD": {"RuH2(PF2)(PF3)* + F*": 16, "RuH2(PF2)(PF)* + 3 F*": 11, "RuH2(PF2)2* + 2 F*": 8, "RuH2P(PF3)* + 3 F*": 7, "others": 35}, "formation_energy_eV": {"reaction": "Ru(solid) + 6 HF(g) + 2 PH3(g) → RuH2(PF3)2* + 5 H2(g)", "rev-vdW-DF2": -6.82, "r²SCAN+rVV10": -7.46, "optB88-vdW": -7.18, "RPBE": -5.26, "range": "2.20 eV, 33% of their mean size (0.64 eV without RPBE)", "signs": "agree"}, "in_rev-vdW-DF2": {"bonded": "Ru to 4 Al and 1 Ru; H to 1 Al (×2)", "bonds_to_the_slab_Å": {"Ru1–Al(s)": [2.66, 2.66, 2.67, 2.67], "Ru1–Ru(s)": [3.08], "H10–Al(s)": [1.82], "H11–Al(s)": [1.82]}, "own_bonds_Å": {"Ru1–P3": 2.19, "F2–P3": 1.6, "P3–F4": 1.59, "P3–F5": 1.6, "Ru1–P7": 2.19, "F6–P7": 1.6, "P7–F8": 1.59, "P7–F9": 1.6, "Ru1–H10": 1.72, "Ru1–H11": 1.72}, "bader_charge_e": -2.03, "bader_charges_e": {"Ru1": -0.69, "F2": -0.81, "P3": 2.24, "F4": -0.79, "F5": -0.81, "F6": -0.82, "P7": 2.24, "F8": -0.79, "F9": -0.81}, "work_function_eV": {"clean": 3.36, "with_it": 4.76}, "d_band_centre_of_the_bonded_atoms_when_clean_eV": -1.24, "largest_move_of_a_slab_atom_Å": 0.12, "wavenumbers_cm-1": "29 37 42 42 44 73 95 114 133 185 192 221 254 280 300 327 354 358 373 487 498 525 663 752 763 767 770 784 840 1010 1132 1482 1726", "poses_and_their_eV_above_it_on_the_structures_mesh": [["Ru to 4 Al and 1 Ru; H to 1 Al (×2)", 0.0], ["Ru to 4 Al and 1 Ru; H to 1 Al (×2)", 0.53]], "structure_Å": "Ru1 0.00 0.00 1.78; F2 -2.99 0.63 3.12; P3 -1.71 -0.34 3.11; F4 -1.48 -0.29 4.68; F5 -2.51 -1.73 3.12; F6 2.52 1.72 3.12; P7 1.71 0.34 3.11; F8 1.48 0.29 4.68; F9 2.99 -0.63 3.12; H10 0.33 -1.68 1.90; H11 -0.33 1.68 1.90; Ru(s) 0.00 0.00 -1.30; Al(s) -0.41 2.03 0.12; Al(s) 2.03 0.40 0.09; Al(s) -2.03 -0.40 0.09; Al(s) 0.41 -2.03 0.12"}, "doubts": ["Some of these results are doubtful; see the notes after them."], "notes_on_the_results": {"doubts": ["In DFT 1 of its 4 starts didn't stay whole, and the lowest of those became RuH2(PF2)(PF3)* + F*, so this minimum may be a high and short-lived one, whose energy is no guide to how strongly the face binds it."]}, "run_times": ["a search for a fragment's poses with the learned potential PET-MAD (95 atoms): 528 s on 16 vCPUs (AMD EPYC).", "relaxations with a learned potential, and not DFT (95 atoms): 33 s on one shared H100.", "rev-vdW-DF2 relaxation of a slab, 5 runs (84 to 95 atoms): 28 to 1,207 s each on 16 vCPUs (AMD EPYC, Intel Xeon).", "rev-vdW-DF2 single point on a slab, with a search for lower electronic states, 3 runs (84 to 95 atoms): 16 to 222 s each on 16 vCPUs (AMD EPYC).", "r²SCAN+rVV10 single point on a slab, with a search for lower electronic states, 2 runs (84 to 95 atoms): 105 to 817 s each on 16 vCPUs (AMD EPYC, Intel Xeon).", "optB88-vdW single point on a slab, with a search for lower electronic states, 2 runs (84 to 95 atoms): 30 to 193 s each on 16 vCPUs (AMD EPYC, Intel Xeon).", "RPBE single point on a slab, with a search for lower electronic states, 2 runs (84 to 95 atoms): 25 to 163 s each on 16 vCPUs (AMD EPYC, Intel Xeon).", "rev-vdW-DF2 force constants of an adsorbate by finite differences in the DFT code, 2 runs (95 atoms): 328 to 1,319 s each on 16 vCPUs (AMD EPYC, Intel Xeon)."]}